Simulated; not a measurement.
{"subject": "A step of wet etching: the Si–C bond of Si(OSiH₃)₂(OH)–CH₃, attacked in water by peracetic acid, as an oxidant, with 3 further water molecules", "context": "The cluster is a free molecule that stands for one site of a low-k organosilicate, with no lattice to hold it. The etchant is met in mixtures of HF, H₂O₂ and acetic acid. Clusters and etchants are crossed systematically, so this needn't be a workable etch, and one step's rate isn't a film's etch rate.", "cluster_smiles": "O[Si:1](O[SiH3])(O[SiH3])[CH3:2]", "etchant_smiles": "[OH:3][O:4]C(C)=O", "numbered_atoms": "1 is the centre, 2 leaves it, and 3 or an atom like it attacks, and parts from 4. Protons on N, O, S and halogens are free to move, so the names are of the starting forms.", "total_charge": 0, "method": {"search": "A learned potential (OrbMol-v2), with a correction for the solvent that we fitted to DFT, searched at random for the complexes, intermediates and saddles, with protons passing directly or by way of the other molecules. It kept only paths on which the named etchant breaks the named bond, though a water may bind the centre too, and which leave the cluster's other bonds whole. So an attack by another of the molecules, on another bond or on a capping group may be faster. Most of that search ran on a quicker network that we taught to copy the potential, which then refined the lowest. All structures are closed shells, so no path by way of radicals, or of the solid's own electrons and holes, was searched.", "structures_and_vibrations": "B3LYP-D4 in PySCF, in a C-PCM continuum of water with SMD's radii (but at least 2 Å for metals), then converged the lowest candidates, followed each saddle downhill to both its ends by relaxations in short steps, and gave the vibrations, by differences of its forces. Its basis is def2-SVP on H to F, and def2-TZVP on heavier atoms without the main groups' f functions, with diffuse functions on N, chalcogens and halogens. Every structure, vibration and energy here is from DFT or beyond. ", "energies": "Final energies are single points by PySCF, in the def2-TZVPD basis with density fitting, in SMD's continuum of water at 25 °C, with SMD18's radii for Br and I and at least 2 Å for each metal. Elements past Kr have def2's scalar-relativistic core potentials, and there is no other relativity, no spin–orbit coupling and no counterpoise correction. The second continuum is C-PCM, with 1.2 times the van der Waals radii (1.32 Å for H, and at least 2.4 Å for metals) and no surface tensions. The values in a vacuum are on the same structures. There most ions with two or more negative charges don't bind their last electrons, which only the basis holds in. CCSD(T) is a composite estimate of its basis limit in a vacuum, with ωB97M-V's solvation energy added: Hartree–Fock in quadruple zeta, MP2's correlation extrapolated from triple and quadruple zeta (both by PySCF), and Psi4's DLPNO-CCSD(T) less its local MP2 in triple zeta, with its normal cut-offs, but for a tight one on pairs and looser ones on triples. The bases are jun-cc-pV(n+d)Z for H, B to F and Al to Cl, cc-pwCVnZ for the d block, and aug-cc-pwCVnZ less its highest diffuse shell for the heavier p block, with core potentials from Cu on. The d block's outer cores and the heavier p block's d shells are correlated, and other cores are frozen. On 14 small reactions of ours, the local approximation was 0.014 eV (0.6% of their mean size) from canonical CCSD(T) on average, and at most 0.04 eV (3%), and bound every complex a little too weakly.", "charges_and_bond_orders": "Charges, Wiberg's bond orders (both in intrinsic atomic orbitals) and frontier levels are ωB97M-V's in SMD. Atoms are numbered by their lines in that point's own structure, and angles are in degrees.", "free_energies": "A free energy adds to each method's energy the zero-point and thermal terms of a rigid rotor and harmonic oscillator, with Grimme's free-rotor entropy for soft modes, at 1 mol/L. Each state is the lowest arrangement that was found for it, with no symmetry number or entropy of conformers, so values are for one bond. Changes of conformer and of hydrogen bonds, the moves of protons away from an intermediate's centre or within the reactants' and products' complexes, and a metal's uptake of water are all taken to be fast.", "barriers_and_rates": "The barrier is the largest rise in free energy along the path, from the separate reactants, their complex, or any intermediate that is reached before that rise's top. B3LYP-D4, with estimated thermal terms, judges which minima off the path are so reached. But where such a minimum seemed deep enough to raise the barrier, and its way in lay within about 30 kJ/mol of that top, ωB97M-V at 25 °C settles it for all methods. Every method's barrier is along the path that is lowest by ωB97M-V, which needn't be its own lowest. Rates are Eyring's, with no tunnelling or recrossing. The continuum is that of pure water at 25 °C at every temperature, which is a rough stand-in for a hot or concentrated bath, and its own entropy is counted in the energy. Bringing molecules together costs a gas's entropy here, so a barrier from the separate reactants probably grows too fast with temperature, by roughly 15 kJ/mol in 100 K, and these rates give no reliable activation energy."}, "known_errors": "These calculations missed their check against measurements, in every method. On 31 measured rates of molecules in water, ωB97M-V's barriers are 13 kJ/mol (17%) off on average, which is over a hundredfold in rate. It orders 49 of 53 clearly different pairs of molecules' rates rightly, but its differences are about as far off as the measured ones are large. Against 19 etch rates of Si, Ge and their compounds, each taken as one site's barrier, it's 27 kJ/mol (30%) off, and orders only 16 of 21 clear pairs rightly, so it doesn't predict selectivities. Its 22 activation energies are 30 kJ/mol (51%) too low on average. No molecule tested an oxidation, fluoride's attack on Si, or any bond of Si or Ge but Si–O, and nothing tested HfO₂, ZrO₂, a low-k film or any III–V compound but AlN. In our oxidations by peroxides, ωB97M-V is on average 14 kJ/mol (about 12% of the barrier) above CCSD(T) at 100 highest saddles whose O–O is over 1.7 Å, by up to 49, but on average level with it at 292 shorter ones. So a barrier with a long O–O is probably too high, and its choice between two mechanisms with unlike O–O lengths is unreliable. The products' complex is the lowest oxidised form that was found, which may lie further steps beyond the last saddle. In our own tests, three new searches in place of the one, with an earlier and less thorough way of following them up, moved 102 barriers by 4 kJ/mol (6%) on average, 13 of them by over 10, and by at most 26. Converging and vibrating the structures again in a triple-zeta basis on every atom moved 21 smaller cases' barriers by 1.2 kJ/mol (1.4%) on average, and by at most 4. The forces leave out the grid's response. Adding it, on a finer grid, moved 34 structures' free energies by 0.3 kJ/mol on average (0.4% of a typical barrier), and by at most 3.", "separate_reactants": {"about": "The zero of every level is the cluster alone at 1 mol/L, and the etchant together with its waters at 1 mol/L, each in the continuum.", "cluster": {"centre": "Si2", "centre's_charge": 1.85, "centre's_neighbours": [{"atoms": "Si2–C1", "group": "CH₃, which leaves", "length_ang": 1.836, "bond_order": 0.81, "charge": -0.94}, {"atoms": "Si2–O3", "group": "OH", "length_ang": 1.646, "bond_order": 0.76, "charge": -0.91, "hydrogen_bonds_accepted": 0, "angle_from_the_leaving_atom": 108}, {"atoms": "Si2–O4", "group": "O(Si)", "length_ang": 1.638, "bond_order": 0.72, "charge": -1.02, "hydrogen_bonds_accepted": 0, "angle_from_the_leaving_atom": 112}, {"atoms": "Si2–O6", "group": "O(Si)", "length_ang": 1.639, "bond_order": 0.72, "charge": -1.02, "hydrogen_bonds_accepted": 0, "angle_from_the_leaving_atom": 110}], "highest_filled_eV": -10.955, "lowest_empty_eV": 0.766, "imaginary_modes_counted_as_real_per_cm": ["15i"]}, "etchant_with_its_waters": {"molecules": "C₂H₄O₃ + 3 H₂O", "highest_filled_eV": -11.032}}, "mechanism": "oxidation in several steps", "lowest_path_found": [{"point": "the reactants' complex", "molecules": "Si₃CH₁₀O₃ + C₂H₄O₃ + 3 H₂O", "free_energy_at_25_C_kJ_per_mol": {"ωB97M-V": 20.7, "PBE0-D3(BJ)": 18.9, "r²SCAN-D4": 17.1, "LC-ωPBE-D3(BJ)": 20.1, "ωB97M-V in C-PCM": 24.1}, "energy_without_thermal_terms_by_ωB97M-V_kJ_per_mol": -42.8, "centre": "Si2", "centre's_charge": 1.83, "centre's_neighbours": [{"atoms": "Si2–C7", "group": "CH₃, which leaves", "length_ang": 1.841, "bond_order": 0.81, "charge": -0.94}, {"atoms": "Si2–O1", "group": "OH", "length_ang": 1.642, "bond_order": 0.76, "charge": -0.9, "hydrogen_bonds_accepted": 1, "angle_from_the_leaving_atom": 109}, {"atoms": "Si2–O3", "group": "O(Si)", "length_ang": 1.632, "bond_order": 0.73, "charge": -1.01, "hydrogen_bonds_accepted": 0, "angle_from_the_leaving_atom": 112}, {"atoms": "Si2–O5", "group": "O(Si)", "length_ang": 1.643, "bond_order": 0.71, "charge": -1.01, "hydrogen_bonds_accepted": 0, "angle_from_the_leaving_atom": 111}]}, {"point": "saddle 1", "what": "Between the two ends of its descents, Si2–O8 forms, H26 moves from O8 to O13, H30 moves from O13 to O14 and H33 moves from O14 to O1.", "unstable_mode_per_cm": "603i", "that_mode_mostly_changes": ["O14–H30", "O13–H30"], "free_energy_at_25_C_kJ_per_mol": {"ωB97M-V": 102.9, "PBE0-D3(BJ)": 101.1, "r²SCAN-D4": 88.1, "LC-ωPBE-D3(BJ)": 102.5, "ωB97M-V in C-PCM": 112.0}, "energy_without_thermal_terms_by_ωB97M-V_kJ_per_mol": 42.1, "centre": "Si2", "centre's_charge": 1.76, "centre's_neighbours": [{"atoms": "Si2–C7", "group": "CH₃, which leaves", "length_ang": 1.876, "bond_order": 0.77, "charge": -0.92}, {"atoms": "Si2–O1", "group": "OH", "length_ang": 1.691, "bond_order": 0.68, "charge": -0.86, "hydrogen_bonds_accepted": 1, "angle_from_the_leaving_atom": 121}, {"atoms": "Si2–O3", "group": "O(Si)", "length_ang": 1.745, "bond_order": 0.56, "charge": -1.03, "hydrogen_bonds_accepted": 0, "angle_from_the_leaving_atom": 96}, {"atoms": "Si2–O5", "group": "O(Si)", "length_ang": 1.675, "bond_order": 0.68, "charge": -1.01, "hydrogen_bonds_accepted": 0, "angle_from_the_leaving_atom": 122}, {"atoms": "Si2–O8", "group": "O(O)", "length_ang": 1.929, "bond_order": 0.39, "charge": -0.48, "hydrogen_bonds_accepted": 1, "angle_from_the_leaving_atom": 84}], "other_changing_bonds": [{"atoms": "O1–H33", "length_ang": 1.547, "bond_order": 0.17}, {"atoms": "O8–H26", "length_ang": 1.536, "bond_order": 0.18}, {"atoms": "O13–H26", "length_ang": 1.028, "bond_order": 0.66}, {"atoms": "O13–H30", "length_ang": 1.196, "bond_order": 0.43}, {"atoms": "O14–H30", "length_ang": 1.223, "bond_order": 0.41}, {"atoms": "O14–H33", "length_ang": 1.025, "bond_order": 0.66}]}, {"point": "intermediate 1", "what": "an adduct", "molecules": "Si₃C₃H₁₄O₆ + 3 H₂O", "free_energy_at_25_C_kJ_per_mol": {"ωB97M-V": 69.9, "PBE0-D3(BJ)": 77.5, "r²SCAN-D4": 70.6, "LC-ωPBE-D3(BJ)": 72.7, "ωB97M-V in C-PCM": 78.2}, "energy_without_thermal_terms_by_ωB97M-V_kJ_per_mol": 3.1, "centre": "Si2", "centre's_charge": 1.76, "centre's_neighbours": [{"atoms": "Si2–C7", "group": "CH₃, which leaves", "length_ang": 1.856, "bond_order": 0.82, "charge": -0.91}, {"atoms": "Si2–O1", "group": "OH₂", "length_ang": 1.984, "bond_order": 0.35, "charge": -0.72, "hydrogen_bonds_accepted": 0, "angle_from_the_leaving_atom": 88}, {"atoms": "Si2–O3", "group": "O(Si)", "length_ang": 1.666, "bond_order": 0.68, "charge": -1.0, "hydrogen_bonds_accepted": 1, "angle_from_the_leaving_atom": 116}, {"atoms": "Si2–O5", "group": "O(Si)", "length_ang": 1.652, "bond_order": 0.71, "charge": -1.0, "hydrogen_bonds_accepted": 0, "angle_from_the_leaving_atom": 124}, {"atoms": "Si2–O8", "group": "O(O)", "length_ang": 1.813, "bond_order": 0.5, "charge": -0.54, "hydrogen_bonds_accepted": 0, "angle_from_the_leaving_atom": 97}]}, {"point": "saddle 2", "what": "Between the two ends of its descents, C7–O8 forms, Si2–C7 breaks, O8–O9 breaks, H30 moves from O1 to O13, H31 moves from O13 to O15 and H33 moves from O15 to O12.", "unstable_mode_per_cm": "516i", "that_mode_mostly_changes": ["O8–O9", "C7–O8"], "free_energy_at_25_C_kJ_per_mol": {"ωB97M-V": 160.1, "PBE0-D3(BJ)": 139.3, "r²SCAN-D4": 97.1, "LC-ωPBE-D3(BJ)": 182.5, "ωB97M-V in C-PCM": 168.1}, "energy_without_thermal_terms_by_ωB97M-V_kJ_per_mol": 97.9, "centre": "Si2", "centre's_charge": 1.82, "centre's_neighbours": [{"atoms": "Si2–C7", "group": "CH₃, which leaves", "length_ang": 2.037, "bond_order": 0.5, "charge": -0.77}, {"atoms": "Si2–O1", "group": "OH₂", "length_ang": 1.813, "bond_order": 0.47, "charge": -0.71, "hydrogen_bonds_accepted": 0, "angle_from_the_leaving_atom": 169}, {"atoms": "Si2–O3", "group": "O(Si)", "length_ang": 1.645, "bond_order": 0.68, "charge": -1.02, "hydrogen_bonds_accepted": 0, "angle_from_the_leaving_atom": 96}, {"atoms": "Si2–O5", "group": "O(Si)", "length_ang": 1.651, "bond_order": 0.69, "charge": -1.02, "hydrogen_bonds_accepted": 0, "angle_from_the_leaving_atom": 93}, {"atoms": "Si2–O8", "group": "O(O)", "length_ang": 1.671, "bond_order": 0.69, "charge": -0.53, "hydrogen_bonds_accepted": 0, "angle_from_the_leaving_atom": 73}], "other_changing_bonds": [{"atoms": "O1–H30", "length_ang": 1.027, "bond_order": 0.64}, {"atoms": "C7–O8", "length_ang": 2.215, "bond_order": 0.27}, {"atoms": "O8–O9", "length_ang": 1.744, "bond_order": 0.6}, {"atoms": "O13–H30", "length_ang": 1.527, "bond_order": 0.19}]}, {"point": "the products' complex", "molecules": "Si₃CH₁₀O₄ + C₂H₄O₂ + 3 H₂O", "free_energy_at_25_C_kJ_per_mol": {"ωB97M-V": -315.1, "PBE0-D3(BJ)": -311.5, "r²SCAN-D4": -309.6, "LC-ωPBE-D3(BJ)": -315.3, "ωB97M-V in C-PCM": -311.7}, "energy_without_thermal_terms_by_ωB97M-V_kJ_per_mol": -387.2, "centre": "Si2", "centre's_charge": 1.94, "centre's_neighbours": [{"atoms": "Si2–C7", "group": "CH₃(O), which leaves", "length_ang": 2.731, "bond_order": 0, "charge": -0.21}, {"atoms": "Si2–O1", "group": "OH", "length_ang": 1.617, "bond_order": 0.8, "charge": -0.93, "hydrogen_bonds_accepted": 0}, {"atoms": "Si2–O3", "group": "O(Si)", "length_ang": 1.622, "bond_order": 0.73, "charge": -1.01, "hydrogen_bonds_accepted": 0}, {"atoms": "Si2–O5", "group": "O(Si)", "length_ang": 1.623, "bond_order": 0.72, "charge": -1.01, "hydrogen_bonds_accepted": 0}, {"atoms": "Si2–O8", "group": "O(C)", "length_ang": 1.64, "bond_order": 0.69, "charge": -0.74, "hydrogen_bonds_accepted": 1}]}], "barrier": {"at_25_C_kJ_per_mol": {"ωB97M-V": 160.1, "PBE0-D3(BJ)": 139.3, "r²SCAN-D4": 97.1, "LC-ωPBE-D3(BJ)": 182.5, "ωB97M-V in C-PCM": 168.1}, "range_over_the_methods_kJ_per_mol": 85.4, "that_range_as_percent_of_ωB97M-V's_barrier": 53, "by_ωB97M-V_it_runs": "from the separate reactants to saddle 2", "its_parts_by_ωB97M-V_kJ_per_mol": {"energy_in_a_vacuum": 102.3, "the_continuum": -4.4, "zero_point_energy": 3.3, "thermal_enthalpy": -0.6, "minus_T_times_entropy": 59.5}, "the_same_rise_by_the_structures'_B3LYP-D4_kJ_per_mol": 131.8}, "rates": [{"celsius": 25, "barrier_by_ωB97M-V_kJ_per_mol": 160.1, "log10_of_the_rate_per_second_with_1_mol_per_L_of_etchant": {"ωB97M-V": -15.3, "PBE0-D3(BJ)": -11.6, "r²SCAN-D4": -4.2, "LC-ωPBE-D3(BJ)": -19.2, "ωB97M-V in C-PCM": -16.7}, "log10_of_the_dilute_rate_constant_from_the_separate_reactants_by_ωB97M-V_L_per_mol_s": -15.3}, {"celsius": 80, "barrier_by_ωB97M-V_kJ_per_mol": 171.2, "log10_of_the_rate_per_second_with_1_mol_per_L_of_etchant": {"ωB97M-V": -12.5, "PBE0-D3(BJ)": -9.4, "r²SCAN-D4": -3.2, "LC-ωPBE-D3(BJ)": -15.8, "ωB97M-V in C-PCM": -13.7}}], "net_reaction": {"about": "That bond's reaction with the neutral reagent, between separate molecules in the continuum with no explicit water, each at 1 mol/L but for water, which is pure. The path's own products may differ from these, as by taking up water. Against eight measured equilibria, ωB97M-V's net reactions are 28 kJ/mol (109%) too favourable for the four in which HF replaces a borate's OH, and 6 (47%) off on average for the rest.", "smiles": "CC(=O)OO + C[Si](O)(O[SiH3])O[SiH3] >> CC(=O)O + CO[Si](O)(O[SiH3])O[SiH3]", "free_energy_at_25_C_kJ_per_mol": {"ωB97M-V": -325.6, "PBE0-D3(BJ)": -316.8, "r²SCAN-D4": -312.6, "LC-ωPBE-D3(BJ)": -325.8, "CCSD(T)": -332.9, "ωB97M-V in C-PCM": -325.2}, "energy_without_thermal_terms_by_ωB97M-V_kJ_per_mol": -337.2}, "other_saddles_or_held_points": {"about": "These are the structures' own B3LYP-D4 energies, with no thermal terms, above the reactants' complex. None is on the paths above.", "list": [{"between": ["the reactants' complex", "an adduct"], "is_a_saddle": true, "energy_kJ_per_mol": 76.6, "changing_bonds_ang": ["Si–O 2.44"]}, {"between": ["the products' complex", "an adduct"], "is_a_saddle": true, "energy_kJ_per_mol": 121.7, "changing_bonds_ang": ["Si–C 2.03", "C–O 2.23", "O–O 1.70"]}, {"between": ["the reactants' complex", "the products' complex"], "is_a_saddle": true, "energy_kJ_per_mol": 133.8, "changing_bonds_ang": ["Si–C 2.02", "C–O 2.18", "O–O 1.77", "O–H 1.56", "O–H 1.02"]}]}, "starts_in_the_search": 6792, "series": ["Si–CH₃, with OH or OSiH₃ on the centre, in which what changes is the number of OSiH₃ groups on the centre", "Si(OSiH₃)₂(OH)–CH₃ with each etchant"], "structures_ang": {"the separate cluster": ["C -2.370 0.268 -0.592", "Si -0.568 0.614 -0.525", "O -0.275 1.961 -1.425", "O 0.326 -0.616 -1.134", "Si 1.053 -2.071 -0.889", "O -0.092 0.852 1.025", "Si 1.154 0.907 2.098", "H -2.609 -0.626 0.006", "H -2.947 1.116 -0.190", "H -2.694 0.088 -1.629", "H 0.640 2.259 -1.546", "H 2.512 -1.926 -1.109", "H 0.805 -2.539 0.496", "H 0.502 -3.053 -1.853", "H 1.724 2.275 2.136", "H 0.633 0.546 3.437", "H 2.209 -0.055 1.694"], "the reactants' complex": ["O -0.972 1.524 -1.169", "Si -1.566 0.127 -0.543", "O -2.195 0.452 0.928", "Si -2.356 0.097 2.523", "O -0.343 -0.949 -0.334", "Si 0.226 -2.430 -0.771", "C -2.830 -0.547 -1.700", "O 2.561 1.142 0.130", "O 2.563 -0.033 0.945", "C 1.707 0.053 1.978", "C 1.733 -1.204 2.793", "O 1.017 1.028 2.204", "O 2.562 0.047 -2.230", "O 0.468 1.212 -3.485", "O 0.263 3.133 0.559", "H -0.513 2.164 -0.553", "H -1.514 -1.065 2.888", "H -3.779 -0.227 2.792", "H -1.968 1.277 3.330", "H 0.260 -2.551 -2.248", "H -0.658 -3.487 -0.221", "H 1.588 -2.595 -0.221", "H -3.679 0.147 -1.804", "H -3.215 -1.512 -1.334", "H -2.392 -0.707 -2.699", "H 2.575 0.721 -0.796", "H 2.544 -1.876 2.489", "H 1.834 -0.933 3.854", "H 0.764 -1.710 2.660", "H 1.819 0.445 -2.758", "H 3.370 0.245 -2.727", "H -0.098 1.372 -2.691", "H -0.045 0.605 -4.040", "H -0.384 3.594 1.114", "H 0.651 2.440 1.140"], "saddle 1": ["O -0.034 -1.426 0.124", "Si 0.324 0.152 -0.367", "O 1.786 -0.325 -1.191", "Si 2.444 -0.647 -2.635", "O 1.171 1.084 0.737", "Si 2.785 1.338 0.904", "C -0.508 0.905 -1.870", "O -1.277 0.701 0.560", "O -1.248 0.384 1.967", "C -1.271 1.464 2.773", "C -1.378 2.822 2.159", "O -1.215 1.231 3.970", "O -3.493 -0.390 -0.075", "O -2.364 -2.506 0.146", "O 1.623 -3.549 -0.439", "H 0.631 -2.107 -0.133", "H 3.796 -1.234 -2.439", "H 2.593 0.582 -3.462", "H 1.629 -1.618 -3.418", "H 3.386 1.995 -0.283", "H 3.531 0.090 1.201", "H 2.944 2.254 2.063", "H -0.592 0.140 -2.660", "H 0.135 1.710 -2.264", "H -1.509 1.324 -1.696", "H -2.659 0.165 0.160", "H -1.428 3.570 2.958", "H -0.508 3.006 1.514", "H -2.272 2.879 1.522", "H -3.038 -1.489 0.056", "H -4.154 -0.226 0.618", "H -2.528 -2.924 1.007", "H -1.414 -2.124 0.176", "H 2.570 -3.372 -0.326", "H 1.543 -3.859 -1.355"], "intermediate 1": ["O -2.220 0.309 -0.588", "Si -0.307 0.028 -1.034", "O 0.043 0.009 0.595", "Si 0.279 1.070 1.835", "O -0.441 1.488 -1.796", "Si 0.480 2.696 -2.426", "C -0.787 -1.595 -1.795", "O 1.432 0.021 -1.546", "O 2.120 -1.084 -0.944", "C 2.994 -0.709 0.013", "C 3.581 -1.918 0.681", "O 3.236 0.446 0.293", "O -0.532 -2.594 1.582", "O -3.056 -1.525 1.171", "O -2.743 2.805 0.257", "H -2.577 -0.337 0.089", "H 1.227 0.456 2.791", "H -1.009 1.324 2.525", "H 0.816 2.353 1.326", "H -0.433 3.825 -2.725", "H 1.140 2.263 -3.681", "H 1.506 3.148 -1.456", "H -1.170 -1.399 -2.811", "H -1.586 -2.101 -1.235", "H 0.072 -2.274 -1.883", "H -2.434 1.227 -0.266", "H 3.017 -2.086 1.613", "H 4.629 -1.719 0.938", "H 3.497 -2.815 0.054", "H -0.228 -2.682 2.499", "H -0.139 -1.755 1.266", "H -2.212 -1.970 1.426", "H -3.404 -1.147 1.992", "H -2.780 2.853 1.226", "H -2.009 3.391 0.014"], "saddle 2": ["O -0.431 -1.025 -0.069", "Si 1.141 -0.511 -0.813", "O 0.317 0.383 -1.921", "Si 0.157 1.834 -2.664", "O 1.505 -2.050 -1.285", "Si 0.735 -3.452 -1.673", "C 2.985 0.207 -1.297", "O 1.809 0.131 0.578", "O 0.912 0.115 2.073", "C 0.116 1.144 2.161", "C -0.798 1.083 3.363", "O 0.067 2.063 1.340", "O -2.636 0.225 -0.357", "O -0.498 -2.367 2.158", "O -2.325 2.829 0.307", "H -0.473 -1.569 0.780", "H 0.963 1.855 -3.910", "H 0.611 2.931 -1.775", "H -1.271 2.031 -3.004", "H -0.412 -3.191 -2.577", "H 1.715 -4.325 -2.360", "H 0.245 -4.136 -0.450", "H 3.083 1.296 -1.230", "H 2.933 -0.103 -2.356", "H 3.827 -0.297 -0.811", "H -0.058 -3.230 2.088", "H -0.418 0.408 4.140", "H -0.944 2.095 3.765", "H -1.771 0.702 3.011", "H -1.292 -0.479 -0.189", "H -2.580 1.195 -0.141", "H 0.131 -1.795 2.633", "H -1.474 2.689 0.786", "H -2.921 0.182 -1.283", "H -2.951 3.134 0.981"], "the products' complex": ["O -1.768 -1.435 0.430", "Si -0.152 -1.407 0.469", "O 0.355 -2.838 1.040", "Si 1.447 -4.070 0.994", "O 0.518 -1.131 -0.983", "Si 0.516 -1.399 -2.609", "C 1.677 0.187 1.724", "O 0.321 -0.209 1.484", "O -0.713 1.746 -1.960", "C 0.177 2.261 -1.279", "C 1.592 2.396 -1.760", "O -0.019 2.716 -0.061", "O -2.369 2.449 0.997", "O -1.557 0.930 3.128", "O -2.920 0.548 -0.940", "H -2.244 -0.725 -0.081", "H 2.419 -3.840 -0.102", "H 0.722 -5.341 0.765", "H 2.159 -4.127 2.291", "H 0.980 -2.784 -2.870", "H -0.851 -1.232 -3.155", "H 1.445 -0.439 -3.241", "H 2.165 0.481 0.782", "H 1.662 1.047 2.406", "H 2.243 -0.635 2.188", "H -0.839 0.494 2.611", "H 2.028 3.349 -1.430", "H 2.180 1.582 -1.305", "H 1.640 2.299 -2.851", "H -2.823 1.804 0.415", "H -0.975 2.589 0.284", "H -2.153 1.943 1.820", "H -1.102 1.437 3.818", "H -3.587 0.349 -1.613", "H -2.171 1.000 -1.406"]}, "run_times": ["search by a learned potential (OrbMol-v2) plus a model of solvation (35 atoms): 1,219 s on 32 vCPUs (Intel Xeon).", "convergence of saddles, with the descents to their ends, by B3LYP-D4 in C-PCM water, in PySCF, 5 runs (35 atoms): 1,517 to 2,536 s each on 16 vCPUs (AMD EPYC).", "relaxation of the lowest candidates by B3LYP-D4 in C-PCM water, in PySCF, 3 runs (35 atoms): 630 to 781 s each on 16 vCPUs (AMD EPYC, Intel Xeon).", "vibrations by B3LYP-D4 in C-PCM water, in PySCF, 5 runs (35 atoms): 1,138 to 1,758 s each on 32 vCPUs (AMD EPYC, Intel Xeon).", "def2-TZVPD single points in PySCF, in four functionals in SMD water, and in ωB97M-V also in C-PCM and a vacuum, 7 runs (35 atoms): 943 to 2,017 s each on 8 vCPUs (AMD EPYC, Intel Xeon).", "search by a learned potential (OrbMol-v2) plus a model of solvation, 3 runs (17 to 18 atoms): 177 to 634 s each on 16 vCPUs (AMD EPYC, Intel Xeon).", "relaxation of the lowest candidates by B3LYP-D4 in C-PCM water, in PySCF, 2 runs (17 to 18 atoms): 146 to 211 s each on 8 vCPUs (AMD EPYC).", "vibrations by B3LYP-D4 in C-PCM water, in PySCF, 3 runs (17 to 18 atoms): 178 to 271 s each on 16 vCPUs (AMD EPYC, Intel Xeon).", "relaxation of the lowest candidates by B3LYP-D4 in C-PCM water, in PySCF, 3 runs (8 to 18 atoms): 30 to 246 s each on 4 vCPUs (AMD EPYC).", "search by a learned potential (OrbMol-v2) plus a model of solvation, 2 runs (8 to 9 atoms): 22 to 279 s each on 4 vCPUs (AMD EPYC).", "vibrations by B3LYP-D4 in C-PCM water, in PySCF, 2 runs (8 to 9 atoms): 50 to 58 s each on 4 vCPUs (AMD EPYC).", "def2-TZVPD single points in PySCF, in four functionals in SMD water, and in ωB97M-V also in C-PCM and a vacuum, 5 runs (8 to 18 atoms): 44 to 325 s each on 4 vCPUs (AMD EPYC, Intel Xeon)."]}